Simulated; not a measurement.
{"what": "The least recoil energy that knocks Hf off a surface, as in sputtering and in the ion step of plasma atomic layer etching", "surface": "bare amorphous HfO₂, then modified (added HF: 3 in the cell, or 2.5 per nm²)", "kick": "It's given to the Hf atom, along the outward normal.", "series": "Other records change the material, its ending, the modifier, its coverage, the kicked atoms or the angle.", "method": "Born–Oppenheimer molecular dynamics in plane-wave PAW DFT, with r²SCAN in VASP, a cutoff of 400 eV and no dipole correction. It has Γ alone, Gaussian smearing of 0.08 eV, whose free energy it follows, and the PAW files F, H, Hf_pv and O.", "search": "The kicked atoms are given one common velocity, and the rest start still, at 0 K. Velocity Verlet moves them on VASP's forces, with no thermostat and a time step that keeps each move under about 0.1 Å. As bonds stretch, the electrons are solved again from spin-polarised starts, and a lower state is taken. A trial near the threshold then goes back to about where that state became the lower. The energy that it still gains is added to the outward motion of the kicked atoms and their ligands. A trial ends once the leading atom has turned back, or has come clear, with whatever it carries, by 2.5 Å more than the covalent radii's sum and at least 4 Å, or by 0.8 Å less once it's over the whole slab and pulled by under 0.2 eV/Å. One that does neither in 1.6 ps or 700 steps, or that nears the slab's next image, counts as not leaving. One that is clear counts as leaving if it has energy to spare. That is its kinetic energy along the normal, less the binding that remains and the numerical drift of the total energy, of which a hot molecule, or one with atoms that weren't kicked, is charged only its rise's share. The binding comes from the slab and the fragment calculated apart, each neutral and as it stands. Kicks are tried until one that takes it off and one that doesn't lie within 6%. That assumes that a stronger kick never does less, which can fail where the atom runs into others or can take them with it. Where that seemed likely, a weaker kick was tried too.", "limits": "This is one site and one direction, and counts only the first flight. What leaves is taken to be neutral, and the electrons stay in their lowest state that was found. Their total spin is free to change, which a real flight may be too quick for, and would then cost more. There are no vibrations, which would spread the threshold, and no spin–orbit coupling, which would lower it for a heavy open-shell atom. It isn't the ion energy at which sputtering begins, since an ion passes on only part of its energy, and that has to be turned outwards.", "check_against_measurements": "Three thresholds in r²SCAN were checked against electron-beam damage. A threshold's largest part is the energy to free an atom, which was checked by 24 elements' cohesive energies, without zero-point or spin–orbit terms. In r²SCAN those are a mean of 0.36 eV (6%) off, and the differences between elements 0.51 eV (25%), of which 94% have the right sign. The three thresholds meet the marks that were set beforehand, and those differences miss theirs, of 20%. Neither check has a surface of this sort, so it's unchecked.", "slab": "Hf₂₈F₃H₉O₅₉, over 119 Å². The slab was cut from a glass that the learned potential PET-MAD-S 1.6 quenched from the melt, and that r²SCAN+rVV10 relaxed to zero stress. Its lower part is held, and carries three split water molecules. That potential placed the water, and annealed the slab, and r²SCAN+rVV10 then chose among several forms. Of the surface before its modification: This is one patch of 1.2 nm² of one glass, whose sites differ from each other and from other patches'. The modified layer is the lowest, in r²SCAN+rVV10 in our DFT code, of those that learned potentials proposed after 5,140 trial structures. A plasma leaves a layer that is less ordered, and often thicker. Its lattice is r²SCAN+rVV10's, from our DFT code. Its free atoms were relaxed in r²SCAN in VASP, to a largest force of 0.04 eV/Å.", "threshold_in_r²SCAN": {"eV": 13.8, "between_eV": [13.79, 14.48], "found": "where the spare energy vanishes, by interpolation", "the_Hf_leaves_just_above_it_as": "HfF(OH)₃"}, "the_kicked_atoms": {"about": "In r²SCAN, before the kick. Bonds are judged by distance, up to 1.25 times the covalent radii's sum, but none is counted between a compound's cations, and only one for an H on a non-metal. Bader's charges scatter by about 0.1 e between like atoms.", "kicked_mass_Da": 178.5, "depth_of_the_Hf_under_the_highest_atom_Å": 2.77, "bonds_to_the_rest_Å": {"Hf–O": [1.98, 2.01, 2.02, 2.2, 2.32, 2.44], "Hf–F": [2.19]}, "in_the_way": "Going straight, a kicked Hf would pass 2.45 Å from H 98. They're 2.87 Å apart at rest, and their covalent radii sum to 2.06. That atom is carried off too.", "Bader_charges_e": {"the_kicked_Hf": 2.66, "mean_of_the_atoms_that_hold_it": {"F": -0.76, "O": -1.3}}, "the_slab's_gap_on_these_k_points_eV": 4.34}, "frozen_removal_energy": {"about": "The energy to take the kicked atoms far away with every atom frozen, theirs and the slab's, as single points on the r²SCAN structure. The slab and the free atoms are each neutral, and each the lowest that a few starting spins led to. The other methods start from r²SCAN's electronic states, and only rVV10 has long-range dispersion. Nothing relaxes, so it's more than a desorption energy.", "eV": {"r²SCAN": 25.39, "r²SCAN+rVV10": 25.69, "PBEsol": 25.32, "RPBE": 22.85, "HSE06": 25.48}, "the_methods": "agree that it costs energy", "spread_eV": 2.84, "spread_%_of_r²SCAN's": 11.2, "moments_in_r²SCAN_μB": {"free Hf": 2, "the slab that is left": 4.0}}, "trials_in_r²SCAN": [{"kick_eV": 13.13, "outcome": "the Hf turned back", "after_fs": 538, "steps_calculated": 400, "highest_rise_Å": 3.9, "drift_of_the_total_energy_%_of_the_kick": 7.1}, {"kick_eV": 13.79, "outcome": "HfF(OH)₃ comes clear, but would fall back", "after_fs": 531, "steps_calculated": 364, "highest_rise_Å": 5.19, "binding_that_remains_eV": 0.13, "spare_eV": -0.1, "drift_of_the_total_energy_%_of_the_kick": 6.4}, {"kick_eV": 14.48, "outcome": "HfF(OH)₃ leaves", "after_fs": 435, "steps_calculated": 310, "highest_rise_Å": 5.72, "binding_that_remains_eV": -0.02, "spare_eV": 1.27, "drift_of_the_total_energy_%_of_the_kick": 4.4}, {"kick_eV": 16.8, "outcome": "HfF(OH)₃ leaves", "after_fs": 277, "steps_calculated": 189, "highest_rise_Å": 5.45, "kinetic_energy_along_the_normal_eV": 2.98, "binding_that_remains_eV": 0.03, "spare_eV": 2.8, "drift_of_the_total_energy_%_of_the_kick": 2.9}, {"kick_eV": 21.5, "outcome": "HfF(OH)₃ leaves", "after_fs": 245, "steps_calculated": 177, "highest_rise_Å": 6.63, "kinetic_energy_along_the_normal_eV": 7.42, "binding_that_remains_eV": 0.08, "spare_eV": 7.12, "drift_of_the_total_energy_%_of_the_kick": 2.5}, {"kick_eV": 35.84, "outcome": "HfF(OH)₃ leaves", "after_fs": 149, "steps_calculated": 132, "highest_rise_Å": 6.02, "kinetic_energy_along_the_normal_eV": 18.31, "binding_that_remains_eV": 0.0, "spare_eV": 18.17, "gained_by_changes_of_spin_state_eV": 0.02, "drift_of_the_total_energy_%_of_the_kick": 0.8}], "the_slowest_flight_that_left": {"about": "In r²SCAN, after the kick of 14.48 eV. The rise, the kinetic energy and the pull are along the normal, for the centre of mass of the kicked atoms with any ligands that hung on them, less any that have broken away. Their moment is that within the PAW spheres, which hold only part of it.", "columns": ["fs", "rise_Å", "kinetic_energy_eV", "the_cell's_potential_energy_eV", "pull_back_eV_per_Å", "moment_μB"], "rows": [[13.3, 0.51, 12.07, 2.17, 8.01, 0.0], [29.8, 1.04, 7.38, 5.68, 8.72, 0.0], [49.3, 1.51, 3.8, 7.94, 6.06, 0.0], [79.3, 2.01, 1.82, 9.86, 2.55, 0.0], [120.13, 2.51, 1.07, 11.31, 2.51, 0.0], [168.13, 3.0, 1.1, 11.27, 2.0, 0.0], [216.13, 3.5, 1.31, 11.15, 0.19, 0.0], [261.13, 4.01, 1.29, 9.4, -0.07, 0.0], [303.13, 4.5, 1.13, 10.86, 1.69, 0.0], [358.15, 5.0, 0.61, 9.11, 0.16, 0.0], [413.92, 5.51, 1.03, 10.32, 0.39, 0.0]], "hardest_pull_eV_per_Å": 9.06, "at_a_rise_of_Å": 0.82, "as_HfF(OH)₃_comes_clear": {"angle_from_the_normal_deg": 8, "kinetic_energy_of_its_sideways_motion_eV": 0.02, "kinetic_energy_of_its_rotation_and_vibration_eV": 1.93, "kinetic_energy_of_the_slab_eV": 2.19, "largest_move_of_an_atom_of_the_slab_Å": 1.9}}, "least_energy_of_a_particle_that_could_give_the_kick": {"about": "By the kinematics of one elastic head-on collision, from the r²SCAN threshold. They hold only for one direct hit from behind the atom, as by an electron that has crossed a thin foil, and aren't thresholds for a plasma's ions.", "an_ion_eV": {"He": 161.0, "Ne": 37.9, "Ar": 23.2, "Kr": 15.9, "Xe": 14.2}, "an_electron_keV": 677.0}, "tests_of_the_method": {"The frozen removal energy in r²SCAN on a shifted 2×2 mesh": {"eV": 25.39, "difference_eV": 0.01, "difference_%": 0.0}}, "structure": {"about": "In Å, with atoms counted from 0.", "cell": [[11.045, 0.0, 0.0], [-0.301, 10.819, 0.0], [0.0, 0.0, 26.7]], "symbols": ["O", "O", "O", "Hf", "Hf", "O", "O", "O", "Hf", "O", "Hf", "Hf", "O", "O", "O", "O", "O", "Hf", "O", "Hf", "Hf", "O", "O", "O", "O", "O", "O", "Hf", "O", "O", "Hf", "O", "Hf", "Hf", "O", "Hf", "O", "O", "O", "Hf", "O", "H", "H", "O", "H", "H", "O", "H", "H", "O", "Hf", "O", "O", "O", "O", "O", "Hf", "Hf", "O", "O", "Hf", "O", "O", "Hf", "O", "O", "O", "O", "Hf", "O", "Hf", "O", "Hf", "O", "O", "O", "O", "Hf", "O", "Hf", "O", "Hf", "Hf", "O", "O", "O", "O", "Hf", "O", "O", "O", "O", "Hf", "F", "H", "F", "H", "F", "H"], "positions": [[4.261, 1.958, 4.916], [9.528, 8.735, 4.066], [10.165, 4.413, 4.75], [1.026, 4.792, 4.981], [-0.088, 9.996, 4.558], [4.146, 7.474, 2.655], [6.901, 8.256, 4.61], [1.971, 3.436, 3.627], [3.057, 7.979, 4.209], [5.046, 4.194, 6.951], [2.333, 1.742, 4.914], [5.618, 2.347, 6.356], [9.872, 0.572, 5.287], [7.57, 2.533, 5.751], [1.544, 9.102, 3.87], [0.983, 5.385, 6.872], [2.018, 6.307, 4.3], [8.725, 8.243, 5.782], [9.403, 6.454, 6.39], [8.717, 4.309, 6.109], [5.617, 9.168, 6.042], [10.53, 9.066, 6.431], [4.279, 2.08, 8.061], [5.564, 0.263, 6.567], [1.72, 0.124, 5.932], [3.958, 7.954, 6.117], [6.887, 7.56, 6.973], [8.797, 1.012, 6.78], [7.66, 9.826, 6.836], [9.74, 2.813, 7.216], [-0.152, 6.857, 7.828], [7.726, 4.499, 7.956], [0.732, 10.249, 7.7], [0.517, 3.438, 7.92], [1.548, 3.061, 6.13], [6.206, 5.764, 7.69], [1.466, 8.172, 7.661], [6.846, 1.814, 8.203], [5.192, 9.052, 8.168], [3.387, 7.977, 8.179], [6.962, 5.309, 5.578], [6.879, 6.044, 4.958], [6.892, 8.544, 3.691], [1.034, 0.885, 3.479], [0.503, 1.544, 3.021], [2.618, 3.776, 3.006], [4.565, 9.685, 4.312], [4.377, 10.627, 4.22], [3.936, 6.808, 2.0], [4.184, 6.148, 8.342], [4.058, 3.965, 8.826], [9.397, 8.097, 8.844], [9.947, 0.192, 8.263], [10.312, 5.051, 8.626], [5.811, 4.366, 9.623], [2.766, 10.192, 8.573], [5.169, 0.329, 8.647], [7.378, 8.695, 8.744], [0.969, 1.494, 8.363], [3.833, 2.738, 10.582], [7.417, 3.166, 9.592], [-0.042, 3.149, 10.24], [0.423, 6.85, 9.935], [4.451, 5.102, 12.797], [6.771, 6.863, 9.402], [0.418, 9.905, 9.733], [4.439, 0.105, 10.542], [6.71, 10.445, 9.491], [10.743, 1.061, 9.997], [8.326, 4.713, 10.787], [10.314, 5.136, 10.609], [8.823, 1.763, 10.335], [2.238, 10.105, 10.744], [2.064, 4.032, 9.144], [6.435, 1.849, 10.897], [7.824, 8.66, 10.932], [3.004, 8.111, 10.239], [10.143, 8.597, 10.782], [6.047, 6.184, 12.475], [7.481, 6.568, 11.217], [3.058, 3.042, 12.917], [7.507, 11.022, 11.158], [4.727, 1.57, 11.911], [1.524, 1.208, 11.073], [9.526, 10.492, 11.35], [6.418, 0.221, 12.744], [0.877, 5.01, 11.831], [1.927, 3.301, 11.074], [9.5, 6.816, 11.627], [3.322, 5.227, 11.158], [3.09, 10.821, 12.674], [0.979, 8.609, 11.852], [1.948, 6.836, 11.374], [5.56, 3.372, 12.827], [2.738, 3.025, 13.829], [4.078, 4.939, 14.676], [6.172, -0.546, 13.277], [3.124, 6.814, 13.085], [2.458, 10.925, 13.397]], "held_atoms": [0, 1, 2, 3, 4, 5, 6, 7, 8, 9, 10, 11, 12, 13, 14, 15, 16, 17, 18, 19, 20, 21, 22, 23, 24, 25, 26, 27, 28, 29, 30, 31, 32, 33, 34, 35, 36, 37, 38, 39, 40, 41, 42, 43, 44, 45, 46, 47, 48], "kicked_atoms": [82], "direction_of_the_kick": [0, 0, 1], "moves_of_over_0.2_Å_by_the_end_of_the_trial_at_14.48_eV": {"O 59": [-0.05, 0.15, 0.18], "Hf 63": [0.67, -0.78, -1.01], "O 74": [0.32, 0.23, 0.4], "O 78": [0.14, -0.27, -0.24], "O 80": [-0.23, -0.76, 5.16], "Hf 81": [0.01, 0.22, 0.02], "Hf 82": [0.05, 0.75, 5.72], "O 85": [-0.28, 3.49, 4.56], "O 89": [0.21, 0.14, 0.15], "O 90": [1.99, 1.85, 6.79], "F 93": [-1.34, -1.9, 3.14], "H 94": [0.18, -0.84, 5.21], "F 95": [0.49, -1.41, -1.17], "H 96": [0.78, 3.99, 4.49], "F 97": [-0.66, 0.25, 0.27], "H 98": [2.38, 1.48, 6.95]}}, "run_times": ["r²SCAN relaxation in VASP (99 atoms): 1,266 s on 16 vCPUs (AMD EPYC).", "single point in VASP (r²SCAN), 9 runs (91 to 99 atoms): 191 to 1,796 s each on 16 vCPUs (AMD EPYC, Intel Xeon).", "single points of a free atom or molecule in VASP, in several spin states (r²SCAN), 6 runs (1 to 8 atoms): 145 to 712 s each on 16 vCPUs (Intel Xeon).", "a leg of a r²SCAN trajectory in VASP, 35 runs (99 atoms): 303 to 6,670 s each on 16 vCPUs (AMD EPYC, Intel Xeon).", "single points in VASP (r²SCAN, r²SCAN+rVV10, PBEsol, RPBE), 2 runs (98 to 99 atoms): 326 to 1,112 s each on 16 vCPUs (AMD EPYC).", "single points of a free atom or molecule in VASP, in several spin states (r²SCAN, r²SCAN+rVV10, PBEsol, RPBE) (1 atoms): 642 s on 16 vCPUs (AMD EPYC).", "r²SCAN single point in VASP, with Bader's charges by critic2 (99 atoms): 269 s on 16 vCPUs (AMD EPYC).", "single points in VASP (r²SCAN, HSE06), 2 runs (98 to 99 atoms): 1,066 to 2,711 s each on 16 vCPUs (AMD EPYC, Intel Xeon).", "single points of a free atom or molecule in VASP, in several spin states (r²SCAN, HSE06) (1 atoms): 798 s on 16 vCPUs (Intel Xeon)."]}